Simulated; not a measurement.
{"formula": "Zr2TaPd", "space_group": "P4/mmm", "property": "relaxed structure and formation energy", "method": {"name": "r²SCAN", "program": "dft", "known_error": "On alloys and other crystals with few anions or none in our tests, it missed measured formation enthalpies by 0.05 eV per atom and volumes by 1.5% on average. Its competing phases and elements may have used any of our builds. Put on one zero, their energies agreed within 0.13 meV per atom in nine of ten, but about one magnetic run in fifty ended in another state."}, "notes": ["A learned potential took the relaxation's first steps, and DFT finished it. No distortion of lower symmetry was looked for, except any that an order of spins or orbitals brings, so the crystal may be unstable against one.", "The values with spin–orbit coupling rest on a further run, with no atom moved. All the others leave it out.", "The hull is built from a list of measured and predicted phases of these elements, in the same method. Most of those were relaxed by a learned potential and then loosely by DFT, which in a few left the potential's cell as it was.", "In our tests the cohesive energies of 22 transition metals missed by 0.4 eV per atom on average, and a compound carries its elements' errors in proportion.", "The states at the Fermi level are averaged over about 0.1 eV.", "The formation energy is relative to ω-Zr (lower in r²SCAN than its usual form), bcc Ta and fcc Pd (ferromagnetic in r²SCAN, unlike the real metal; the moments lower that metal by about 10 meV per Pd atom).", "Our list of phases has no other structure of this formula, so none was compared."], "values": {"formation_energy_eV_per_atom": -0.307, "energy_above_hull_meV_per_atom": 63, "cohesive_energy_eV_per_atom": 6.17, "band_gap_eV": 0.0, "states_at_fermi_level_per_eV_per_atom": 0.79, "unenhanced_sommerfeld_coefficient_mJ_per_K2_per_mol_of_atoms": 1.87, "density_g_per_cm3": 10.07, "volume_Å3_per_atom": 19.37, "magnetic_order": "none", "formation_energy_with_spin_orbit_eV_per_atom": -0.307, "band_gap_with_spin_orbit_eV": 0.0, "states_at_fermi_level_with_spin_orbit_per_eV_per_atom": 0.81, "dimensions_of_bonding": 3, "is_polar": false, "nearest_neighbours_Å": {"Zr–Pd": 2.92, "Zr–Ta": 2.95}, "neighbours": {"Zr": "4 Pd at 2.92 Å, 4 Ta at 2.95 Å and 6 Zr (4 at 3.32, 1 at 3.46 and 1 at 3.57 Å)", "Ta": "8 Zr at 2.95 Å and 4 Ta at 3.32 Å", "Pd": "8 Zr at 2.92 Å and 4 Pd at 3.32 Å"}, "shortest_distances_of_other_pairs_Å": {"Ta–Pd": 3.52}, "lowest_mixture_of_other_formulas": [{"formula": "Zr2Pd", "space_group": "I4/mmm", "share_of_atoms": 0.75, "formation_energy_eV_per_atom": -0.49, "structure_is_from": "the Materials Project"}, {"formula": "Ta", "space_group": "P-42_1m", "share_of_atoms": 0.25, "formation_energy_eV_per_atom": -0.01, "lies_below_the_elements_reference": true, "structure_is_from": "the Materials Project"}], "energy_above_that_mixture_meV_per_atom": 63}, "structure": {"cell": {"a": 3.319, "c": 7.033}, "sites": [["Zr", "2g", 0, 0, 0.254], ["Ta", "1c", 0.5, 0.5, 0], ["Pd", "1d", 0.5, 0.5, 0.5]], "relaxed_in": "r²SCAN", "before_relaxation": {"source": "a calculated one from the Alexandria database", "space_group": "P4/mmm", "cell": {"a": 3.346, "c": 7.007}, "sites": [["Zr", "2g", 0, 0, 0.2521], ["Ta", "1c", 0.5, 0.5, 0], ["Pd", "1d", 0.5, 0.5, 0.5]]}}, "notes_on_the_results": {"notes": ["No lower state came from starting with parallel or opposed spins."]}, "run_times": {"relaxation_and_ground_state": ["The learned potential PET-MAD, first guess at the structure, which DFT may not use (4 atoms): 11 s on 4 vCPUs (AMD EPYC).", "r²SCAN single point, 11 runs: from 6 s (4 atoms, 486 k-points, light settings) to 19 s (8 atoms, 216 k-points, spin-polarised, light settings) on 4 vCPUs (AMD EPYC), summing to 1.9 min.", "r²SCAN relaxation (4 atoms, 486 k-points, 5 steps): 13 s on 4 vCPUs (AMD EPYC).", "r²SCAN relaxation (4 atoms, 2,700 k-points, 6 steps): 14 s on 16 vCPUs (AMD EPYC).", "r²SCAN single point with band energies (4 atoms, 576 k-points, bands at 270 k-points): 9 s on 4 vCPUs (AMD EPYC).", "r²SCAN single point with density of states (4 atoms, 1,728 k-points): 15 s on 4 vCPUs (AMD EPYC).", "r²SCAN+SOC single point with density of states (4 atoms, 1,728 k-points): 17 s on 16 vCPUs (AMD EPYC).", "Together these used 19 vCPU-minutes."]}}